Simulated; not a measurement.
{"property": "migration barrier of a dopant or an impurity", "host": "GeO2", "host_structure": "rutile", "guest": "Sn", "defect": "interstitial Sn", "charge": 2, "unpaired_electrons": 0, "choice_of_charge": "A rough first look in r²SCAN tried the charges +4, +2 and 0, and set aside 0, for which it had no lowest form that held its carriers. This one was taken as the lowest of the rest over part of the gap. It needn't be the stable one at a given Fermi level.", "definition": "The highest point of the lowest path that was found on which the guest can travel without end in at least one direction, counted from the defect's lowest form (a form is a relaxed local minimum), at a fixed charge and spin. As for diffusion in equilibrium, the path needn't pass through that form, though a guest that starts there has to get out of it first. The guest may take a host atom's site while that atom stays beside it (within 3.3 Å for the lowest form, unless the path has a lower one, and about 4.7 Å on the way, or 0.3 Å more in the larger cell). It leaves out the energy to form the defect, and any trapping at others.", "method": "Plane-wave PAW DFT in our DFT code, on the host's r²SCAN lattice, with the supercell fixed and all atoms free. Forms were relaxed from many starts and joined by climbing-image elastic bands, in r²SCAN at 420 eV, in 96 sites with one mean-value k-point. The search then went on from its low forms and hops in 288 sites with one mean-value k-point. In all it took 96 relaxations and 80 bands in r²SCAN. r²SCAN's barrier is from single points on the deciding structures, at 520 eV with 2×2×2 k-points. HSE06's adds to each of those the change from r²SCAN to HSE06 in the 96-site cell, where both relaxed the forms and the bands. HSE06 had no search of its own. The barrier has no spin polarisation. Single points at 420 eV, with the searches' k-points, then tested the lowest form and the highest saddle against r²SCAN's triplet and, if that lay under 2.5 eV above, against a start with opposite spins. Warnings about magnetism can come from those. A charged cell has a uniform background, and no correction, which would nearly cancel in a barrier. There is no zero-point, thermal, spin–orbit or added dispersion term.", "known_errors": "Against measured barriers of interstitials, r²SCAN missed 13 in covalent semiconductors, mostly silicon, by 0.11 eV on average (at worst 0.75 too low); 5 of H, Li and He in TiO₂, SnO₂ and In₂O₃ by 0.42 eV on average (at worst 1.15 too low); and 10 loosely measured ones, most in nitrides, by 0.43 eV on average (at worst 1.15 too low). HSE06 did about as well. None was of a halogen or in HfO₂, ZrO₂ or Al₂O₃, and a measured barrier can include trapping or be along a harder direction. The search can miss a lower form or path. A second one, with other random starts and twice the effort, moved 3 of 97 barriers by over 0.1 eV. VASP, on the same structures, came within 0.02 eV of 18 r²SCAN barriers of closed-shell defects in hosts with a gap, on average, and 0.11 at worst.", "doubts": ["Some of these results are doubtful; see the notes after them."], "migration_barrier_eV": {"r2SCAN": 3.03, "HSE06": 3.51}, "r2SCAN_barrier_is_for_travel": "within the (0 0 1) plane", "directions": {"about": "These are r²SCAN's as relaxed, and those by extent count from form A. Directions and planes are in the conventional cell, and stand for their equivalents, which together may span more dimensions than one path does. All but the lowest had a lighter search, and so are upper bounds.", "r2SCAN_barriers_by_extent_of_travel_eV": {"within the (0 0 1) plane": 3.02, "in all three dimensions": 3.14}, "if_it_never_rests_on_a_host_site": {"r2SCAN_barrier_eV": 1.51, "from_a_form_whose_r2SCAN_energy_is_eV": 1.57, "which_is": "Sn between the sites. Nearest to the guest are 4 O at 1.93 to 2.05 Å and 1 Ge at 2.40 Å."}}, "path": {"about": "Structures and energies here are r²SCAN's as relaxed, before the final single points, and energies count from form A. A letter stands for all of a form's copies by symmetry, and a hop may be taken either way. Up to five of the lowest forms are listed, with those on the path. Other atoms than those named may lie well off their sites.", "forms": {"A": {"r2SCAN_energy_eV": 0.0, "is": "Sn on a site of Ge, with a displaced Ge atom 3.2 Å from it. Nearest to the guest are 6 O at 1.98 to 2.03 Å."}, "B": {"r2SCAN_energy_eV": 0.24, "is": "Sn on a site of Ge, with a displaced Ge atom 4.5 Å from it. Nearest to the guest are 6 O at 1.94 to 2.10 Å."}, "C": {"r2SCAN_energy_eV": 1.57, "is": "Sn between the sites. Nearest to the guest are 4 O at 1.93 to 2.05 Å and 1 Ge at 2.40 Å."}, "D": {"r2SCAN_energy_eV": 2.3, "is": "Sn 0.5 Å from a site of Ge, with a displaced Ge atom 2.7 Å from it. Nearest to the guest are 3 O at 1.91 to 1.92 Å and 3 O at 2.20 to 2.27 Å."}, "E": {"r2SCAN_energy_eV": 2.57, "is": "Sn on a site of Ge, with a displaced Ge atom 2.6 Å from it. Nearest to the guest are 6 O at 2.01 to 2.20 Å."}, "F": {"r2SCAN_energy_eV": 2.59, "is": "Sn between the sites. Nearest to the guest are 5 O at 1.97 to 2.16 Å and 1 Ge at 2.44 Å."}}, "hops": [{"hop": 1, "between": ["B", "A"], "largest_moves": "Ge by 2.2 Å and Ge by 1.0 Å", "r2SCAN_energies_along_it_eV": [0.24, 0.6, 1.19, 1.37, 1.56, 2.23, 1.54, 1.39, 0.35, 0.0]}, {"hop": 2, "between": ["C", "B"], "largest_moves": "Ge by 2.2 Å, Sn by 1.1 Å and Ge by 1.0 Å", "r2SCAN_energies_along_it_eV": [1.57, 2.02, 2.7, 2.69, 2.78, 2.58, 2.25, 1.36, 0.89, 0.24]}, {"hop": 3, "between": ["C", "C"], "largest_moves": "Sn by 1.9 Å, Ge by 1.1 Å and Ge by 1.1 Å", "r2SCAN_energies_along_it_eV": [1.57, 1.69, 2.3, 3.02, 2.11, 1.69, 1.57], "is_the_highest": true}], "a_sequence_of_hops_that_repeats": [1, 2, 3, 2, 1], "at_the_highest_saddle": "Nearest to the guest are 6 O at 1.93 to 2.07 Å.", "in_HSE06": "Its value is from another path than this one, which comes close in r²SCAN."}, "r2SCAN_as_relaxed_by_sites_in_the_supercell_eV": {"96": 3.33, "288": 3.02, "96, for the larger cell's form and saddle": 3.33}, "structures": {"about": "The cells are the host's r²SCAN ones. The atoms are those within 4.5 Å of the guest, in Å from it, as r²SCAN relaxed them. The saddle needn't lie beside the lowest form.", "space_group": "P4_2/mnm (136)", "conventional_cell_ang": [[4.41, 0.0, 0.0], [0.0, 4.41, 0.0], [0.0, 0.0, 2.87]], "supercell_ang": [[8.821, 8.821, 8.609], [8.821, -8.821, -8.609], [-8.821, 8.821, -8.609]], "lowest_form": ["Sn 0.00 0.00 0.00", "O -0.90 0.90 1.52", "O 0.90 -0.90 1.52", "O -1.04 1.01 -1.37", "O 1.04 -1.01 -1.37", "O -1.43 -1.44 -0.08", "O 1.43 1.44 -0.08", "Ge 0.00 0.00 2.89", "Ge 0.25 -1.10 -2.97", "Ge -0.25 1.10 -2.97", "O -1.35 -1.35 2.82", "O 1.35 1.35 2.82", "O -1.41 3.11 -0.02", "O 1.41 -3.11 -0.02", "O -3.14 1.38 0.00", "O 3.14 -1.38 0.00", "Ge -2.22 -2.23 1.40", "Ge 2.22 2.23 1.40", "Ge -2.23 2.23 1.43", "Ge 2.23 -2.23 1.43", "Ge -2.38 2.27 -1.41", "Ge 2.38 -2.27 -1.41", "O -1.47 -1.54 -2.92", "O 1.48 1.54 -2.92", "Ge -2.35 -2.33 -1.46", "Ge 2.35 2.33 -1.46", "O -0.85 -3.55 1.38", "O 0.85 3.55 1.38", "O -3.56 -0.86 1.39", "O 3.56 0.86 1.39", "O -3.57 -0.87 -1.49", "O 3.57 0.87 -1.49", "O -0.88 -3.58 -1.48", "O 0.88 3.57 -1.48", "O -1.21 2.87 -2.96", "O 1.21 -2.87 -2.96", "O -3.13 -3.12 -0.02", "O 3.13 3.12 -0.02", "O -1.37 3.09 2.85", "O 1.37 -3.09 2.85", "O -3.09 1.37 2.84", "O 3.09 -1.37 2.84", "Ge -0.01 4.42 -0.05", "Ge 0.01 -4.42 -0.05", "Ge -4.44 -0.02 -0.04", "Ge 4.44 0.02 -0.04", "O -0.86 0.86 4.29", "O 0.86 -0.86 4.29", "O -3.09 1.38 -2.94", "O 3.09 -1.38 -2.94"], "highest_saddle": ["Sn 0.00 0.00 0.00", "O 1.69 -0.94 0.00", "O -1.65 1.02 0.00", "O -0.82 -1.31 -1.35", "O -0.82 -1.31 1.35", "O 0.78 1.40 1.31", "O 0.78 1.40 -1.31", "Ge 0.00 -2.71 0.00", "Ge 0.02 2.73 0.00", "Ge -2.51 0.08 1.48", "Ge -2.51 0.08 -1.48", "Ge 2.53 -0.01 1.48", "Ge 2.53 -0.01 -1.48", "O 1.40 -0.80 2.79", "O 1.40 -0.80 -2.79", "O -1.40 0.89 -2.81", "O -1.40 0.89 2.81", "O -3.15 -0.85 0.00", "O 3.16 0.94 0.00", "O 0.90 -3.10 1.48", "O 0.90 -3.10 -1.48", "Ge 0.02 -2.16 2.88", "Ge 0.02 -2.16 -2.88", "O -0.89 3.18 -1.46", "O -0.89 3.19 1.46", "Ge -0.03 2.25 -2.87", "Ge -0.03 2.25 2.87", "O -1.47 -3.62 0.00", "O 1.46 3.69 0.00", "O 3.70 -1.36 1.44", "O 3.70 -1.36 -1.44", "O -3.69 1.44 1.44", "O -3.69 1.44 -1.44", "O -3.11 -0.85 -2.90", "O -3.11 -0.85 2.90", "O 3.10 0.94 2.89", "O 3.10 0.94 -2.89"]}, "notes_on_the_results": {"doubts": ["r²SCAN's barrier changed by -0.31 eV from the smaller supercell to the larger, so it may not be converged in the cell's size.", "In r²SCAN, at the highest saddle, a mostly filled level lies 0.25 eV above the host's conduction edge, so with that method's gap the defect may not hold this charge there."]}, "warnings_in_any_run_including_those_set_aside": {"cutoff_below_recommended": "The cutoff of 420 eV is below the recommended 500 eV.", "neb_end_point": "The first end point is at least 0.913 eV higher than another geometry on the same side of the energy maximum, so the barrier from this end point is underestimated.", "lost_moment": "An atom or the cell lost its initial magnetic moment.", "gap_may_close": "The band gap may be spurious or overestimated because this calculation uses exact exchange with too few k-points."}, "run_times": ["a first look at one charge, with several r²SCAN relaxations side by side, in our DFT code (97 atoms): 209 s on 16 vCPUs (AMD EPYC).", "a stretch of the search, which is many r²SCAN relaxations and elastic bands, in our DFT code, 4 runs (97 to 289 atoms): 3,262 to 6,712 s each on 16 vCPUs (AMD EPYC).", "r²SCAN single point, in our DFT code, 2 runs (97 atoms): 20 to 49 s each on 16 vCPUs (AMD EPYC, Intel Xeon).", "r²SCAN single point, at the higher cutoff and on the finer mesh, in our DFT code, 3 runs (289 atoms): 335 to 371 s each on 16 vCPUs (AMD EPYC, Intel Xeon).", "relaxations in r²SCAN and then in HSE06, in our DFT code (97 atoms): 84 s on 16 vCPUs (AMD EPYC).", "elastic bands in r²SCAN and then in HSE06, with their ends' relaxations, in our DFT code, 2 runs (97 atoms): 638 to 658 s each on 16 vCPUs (AMD EPYC).", "HSE06 single point, in our DFT code (97 atoms): 71 s on 16 vCPUs (AMD EPYC).", "r²SCAN single points that test a closed shell against spin-polarised states, in our DFT code (289 atoms): 461 s on 16 vCPUs (AMD EPYC).", "r²SCAN and HSE06 single points that test a closed shell against spin-polarised states, in our DFT code, 2 runs (97 atoms): 258 to 444 s each on 16 vCPUs (AMD EPYC)."]}